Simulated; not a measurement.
{"formula": "YAgS2", "space_group": "P3m1", "property": "elastic stiffness", "method": {"name": "r²SCAN, from the stresses under strains of about 1% with the atoms relaxed, at 0 K", "program": "dft", "known_error": "In our tests of r²SCAN on semiconductors and insulators without moments, the bulk modulus was typically 6% from the measured one (167 crystals), and the shear modulus 4%, mostly too high (57)."}, "notes": ["The constants are the independent ones, in Voigt's notation, with x along a and y in the plane of a and b.", "The first three moduli are a polycrystal's, as Hill's means of Reuss's and Voigt's bounds, and they give the sound speeds and the Debye temperature. The hydrostatic bulk modulus is a single crystal's, in the limit of zero pressure. The minimum conductivity is Cahill's estimate of what vibrations alone would carry in the same solid fully disordered, at high temperature, and isn't the crystal's.", "An elastically stable crystal can still have unstable vibrations.", "The remaining notes are on the crystal's structure and ground state.", "r²SCAN puts Cu's and Ag's filled d levels too high, so such a compound's gap is typically 0.6 to 1.1 eV too narrow, and can close."], "caution": "Some of these results are doubtful; see the notes after them.", "values": {"bulk_modulus_GPa": 65.7, "shear_modulus_GPa": 16.8, "young_modulus_GPa": 46.4, "poisson_ratio": 0.38, "elastically_stable": true, "elastic_constants_GPa": {"C11": 111, "C12": 46.0, "C13": 45.9, "C33": 95.8, "C44": 6.6, "C14": 0.8}, "density_g_per_cm3": 4.64, "hydrostatic_bulk_modulus_GPa": 65.6, "bulk_modulus_bounds_GPa": [65.6, 65.9], "shear_modulus_bounds_GPa": [12.5, 21.1], "universal_anisotropy_index": 3.4, "bulk_over_shear_modulus": 3.92, "young_moduli_along_x_y_z_GPa": [82.1, 82.1, 68.9], "linear_compressibilities_along_x_y_z_per_TPa": [4.62, 4.62, 6.01], "longitudinal_sound_speed_km_per_s": 4.36, "transverse_sound_speed_km_per_s": 1.9, "mean_sound_speed_km_per_s": 2.15, "debye_temperature_K": 224, "minimum_lattice_thermal_conductivity_W_per_m_K": 0.56}, "structure": {"cell": {"a": 4.033, "c": 6.634}, "sites": [["Ag", "1a", 0, 0, 0], ["Y", "1b", "1/3", "2/3", 0.4217], ["S", "1a", 0, 0, 0.6283], ["S", "1c", "2/3", "1/3", 0.1869]], "relaxed_in": "r²SCAN", "starting_structure": "a calculated one from the Open Quantum Materials Database"}, "ground_state": {"method": "r²SCAN", "program": "dft", "energy_above_hull_meV_per_atom": 8, "magnetic_order": "none"}, "notes_on_the_results": {"notes": ["The crystal is so anisotropic that its polycrystal's shear modulus, and what follows from that, is only a rough guide.", "The remaining notes are on the crystal's structure and ground state.", "The crystal lies 8 meV per atom above another structure of this formula, one built by analogy with a form of YCuS₂, in space group Pnma."]}, "run_times": {"this_property": ["r²SCAN relaxation in a fixed cell for the elastic constants, 5 runs (4 atoms, 243 k-points): from 5 s (3 steps) to 24 s (5 steps) on 4 vCPUs (AMD EPYC), summing to 92 s."]}}